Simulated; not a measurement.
{"formula": "MgZnSnO4", "space_group": "Imma", "property": "orbital make-up of the electronic states", "method": {"name": "r²SCAN, with Löwdin's projections of the states", "program": "our DFT code", "known_error": "In our tests on 61 crystals, our DFT code and VASP agreed within 0.05 eV on a centre and 1 point on a share nine times in ten, but another choice of orbitals often changes a share by 10 to 60% of itself, and typically moves a centre by 0.1 eV, or by 0.3 for an early metal's d and 0.7 for a metal's p."}, "notes": ["Our DFT code projects the states on free atoms' orbitals, made orthogonal by Löwdin's method, and our own script averages over energy, so counts and shares are approximate.", "A shell's centre is the mean energy of the middle 80% of its filled states, over all its element's atoms, and its marks are the means around their 10% and 90% points. Its count includes its share of the bonds, so a formally empty shell has one too.", "What a shell has below the lowest energy that is counted, as in the 2s bands of N, O and F, is left out, so its count can be short.", "In our tests against measurement (in arXiv:1505.05245 and arXiv:2007.11150), r²SCAN put the d states of Zn and Cd 1.6 to 3.2 eV too high.", "Energies are from the valence-band top, and states are counted down to −12 eV, or −17 for Zn 3d and Sn 5s. A shell may have gaps between its marks, so its centre is a mean and needn't be a level. Weight in a distant band can pull a mark far out, and the centre too.", "The shares of the highest filled and the lowest empty state are means over any states that are degenerate with them. Those within 0.3 eV can differ, since a flatter band nearby can outweigh that state.", "These states are calculated without spin–orbit coupling, which would split Sn 5p.", "The remaining notes are on the crystal's structure and ground state.", "The gap in r²SCAN is typically 20 to 30% too narrow, by our tests."], "caution": "Some of these results are doubtful; see the notes after them.", "values": {"filled_shells": {"Zn 3d": {"electrons_per_atom": 10.0, "centre_eV": -3.87, "lower_mark_eV": -4.7, "upper_mark_eV": -1.7}, "Sn 5s": {"electrons_per_atom": 0.7, "centre_eV": -6.1, "lower_mark_eV": -8.1, "upper_mark_eV": -3.9}, "Sn 5p": {"electrons_per_atom": 0.9, "centre_eV": -3.6, "lower_mark_eV": -5.1, "upper_mark_eV": -1.9}, "O 2p": {"electrons_per_atom": 5.2, "centre_eV": -2.07, "lower_mark_eV": -5.0, "upper_mark_eV": -0.4}}, "shares_within_0.3_eV_of_the_valence_band_top_percent": {"O 2p": 90, "Zn 3d": 8, "the rest": 2}, "shares_within_0.3_eV_of_the_conduction_band_bottom_percent": {"Sn 5s": 23, "O 2p": 13, "the rest": 64}, "shares_of_the_highest_filled_state_percent": {"O 2p": 92, "Zn 3d": 7, "the rest": 1}, "shares_of_the_lowest_empty_state_percent": {"Sn 5s": 23, "O 2p": 9, "the rest": 68}}, "structure": {"cell": {"a": 6.007, "b": 6.22, "c": 8.587}, "sites": [["Mg", "4c", 0.25, 0.25, 0.25], ["Zn", "4e", 0, 0.25, 0.6409], ["Sn", "4a", 0, 0, 0], ["O", "8h", 0, 0.0193, 0.2363], ["O", "8i", 0.2337, 0.25, 0.0043]], "relaxed_in": "r²SCAN", "starting_structure": "a calculated one from the Alexandria database"}, "ground_state": {"method": "r²SCAN", "program": "our DFT code", "energy_above_hull_meV_per_atom": 0, "magnetic_order": "none"}, "notes_on_the_results": {"notes": ["The rest of the states lies in shells that aren't named, such as most elements' outer s, or in no orbital, as between the atoms. At the conduction-band bottom it is so large that the named shells are a poor description. Most metals' empty p shells aren't projected on, so their neighbours' counts and shares take in part of that weight."]}, "run_times": {"this_property": ["Our DFT code, r²SCAN single point with density of states (14 atoms, 5×5×5 k-mesh, 11×11×11 k-mesh for the density of states): 18 s on 16 vCPUs (AMD EPYC)."]}}